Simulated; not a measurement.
{"formula": "CaMgSe2", "space_group": "R-3m", "property": "point defect", "of": {"defect": "N on Se's site"}, "method": {"name": "HSE06 supercell at one k-point, with the atoms held where r²SCAN left them after a search in PBEsol, and corrected for its size", "program": "VASP 6.6.1, with our DFT code for the band gap and the permittivities, and pydefect 0.10.1 for the correction"}, "notes": ["Charges from +3 to −1 were calculated, in a supercell of 48 atoms whose images lie 10.7 Å apart. There, at one mean-value k-point, away from Γ, VASP relaxed 19 defect structures with PBEsol, and then, with r²SCAN, the best at each charge that the defect held. A relaxation stops, often at its first step in the second functional, once it is predicted to gain under 4 meV more in the first or 8 meV in the second, and that gain is counted. One that runs out of steps may have up to 50 meV left. The size correction (after Kumagai and Oba) uses a static permittivity of 13.6 to 13.7 by axis.", "The remaining notes are on the crystal's structure and ground state.", "The gap in r²SCAN is typically 20 to 30% too narrow, by our tests."], "caution": "Some of these results are doubtful; see the notes after them.", "values": {"host_band_gap_eV": 3.37, "stable_charges": null, "transition_levels": [{"charges": "+2/-1", "above_valence_band_eV": null, "below_conduction_band_eV": null}]}, "structure": {"cell": {"a": 4.034, "c": 19.771}, "sites": [["Ca", "3a", 0, 0, 0], ["Mg", "3b", 0, 0, 0.5], ["Se", "6c", 0, 0, 0.2433]], "relaxed_in": "r²SCAN", "starting_structure": "a calculated one from the Alexandria database"}, "ground_state": {"method": "r²SCAN", "program": "our DFT code", "energy_above_hull_meV_per_atom": 27, "magnetic_order": "none"}, "notes_on_the_results": {"notes": ["VASP then ran HSE06 on five of the defect's structures and on the perfect cell, with the atoms held. Those are the states that were stable in r²SCAN or might become so, and the hybrid hasn't tested any other charge. The valence-band top is the perfect cell's highest level, moved by r²SCAN's step from its k-point to the true top, and the gap of 3.4 eV is HSE06's by our DFT code.", "The study in r²SCAN has these doubts. The closed shell at a charge of +1 came out unstable beside a stable open one, from whose structure it wasn't started. So a lower form or spin of it may have been missed, and its energy and levels aren't settled. The hybrid ran only on its structures, so a level beside a charge of +1 isn't settled here either.", "As the Fermi level rises through the gap, the defect's charge seems to go from +2 to −1. (+2/−1) isn't settled, and came out 0.47 eV above the valence-band top and 2.90 eV below the conduction-band bottom. It takes more than one electron at once (negative U), and there the charge +1 lies 0.41 eV higher and 0 lies 0.31 eV higher.", "Counting from the valence-band top, the study from r²SCAN's energies, in the same gap, has (+2/−1) at 0.40 eV. Not all of that study's levels are settled.", "At a charge of −1, it has 3 Mg at 2.20 Å and 3 Ca at 2.60 to 2.63 Å, where Se had 3 Mg at 2.78 Å and 3 Ca at 2.93 Å. At a charge of +2, with one unpaired electron and 81% of the atoms' spin on one N, it has 1 Se at 1.88 Å and 2 Mg at 2.12 Å, where Se had 3 Mg at 2.78 Å and 3 Ca at 2.93 Å (of which 3 Ca are now 3.72 to 4.83 Å away and 1 Mg is now 3.79 Å away), and lies 2.0 Å off the site.", "At a charge of +2 it has moved so far that it is really an interstitial beside a vacancy. Only the nearest neighbours are listed, so longer bonds may be left out.", "HSE06 often makes so wide a gap too narrow, by a few tenths of an eV or, in the widest, by over 2 eV, so levels may lie further from one edge or both than is given, and one just inside the true gap may be missed."], "on_the_method": {"known_error": "Only two deep acceptors' levels were checked, which were 0.06 and 0.13 eV deeper than measured."}}, "run_times": {"this_property": ["Our DFT code, r²SCAN single point (4 atoms, 108 k-points): 3 s on 4 vCPUs (Intel Xeon).", "Our DFT code, HSE06 single point (4 atoms, 108 k-points): 6 s on 16 vCPUs (Intel Xeon).", "Our DFT code, r²SCAN single point with band energies (4 atoms, 196 k-points, bands at 4 k-points): 4 s on 4 vCPUs (Intel Xeon).", "Our DFT code, r²SCAN DFPT Γ-point phonons, permittivity and Born charges with their ground state (4 atoms, 108 k-points, further k-points of its own for the field's response): 26 s on 4 vCPUs (AMD EPYC).", "pydefect, finite-size charge corrections, 31 runs: 2 to 5 s each on 4 vCPUs (AMD EPYC), summing to 80 s.", "Its runs, timed or not, include those on the perfect crystal, and the semilocal search for the defect's structures."]}}